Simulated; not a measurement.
{"formula": "Co3Ta2S8", "space_group": "Pbam", "property": "relaxed structure and formation energy", "method": {"name": "r²SCAN", "program": "dft", "known_error": "On magnetic metals in our tests, it missed measured formation enthalpies by 0.08 eV per atom and volumes by 2% on average. Its competing phases and elements may have used any of our builds. Put on one zero, their energies agreed within 0.13 meV per atom in nine of ten, but about one magnetic run in fifty ended in another state."}, "notes": ["A learned potential took the relaxation's first steps, and DFT finished it. No distortion of lower symmetry was looked for, except any that an order of spins or orbitals brings, so the crystal may be unstable against one.", "The values with spin–orbit coupling rest on a further run, with no atom moved and the spins started along c. All the others leave it out.", "The hull is built from a list of measured and predicted phases of these elements, in the same method. Most of those were relaxed by a learned potential and then loosely by DFT, which in a few left the potential's cell as it was.", "In our tests the cohesive energies of 22 transition metals missed by 0.4 eV per atom on average, and a compound carries its elements' errors in proportion.", "The states at the Fermi level are averaged over about 0.1 eV.", "A label such as Co1 counts that element's sites, in the structure's order.", "Our list of phases has no other structure of this formula, so none was compared.", "Without a U, r²SCAN can turn an insulating sulfide or selenide with moments into a metal, as r²SCAN did GaV₄S₈ in our tests, though most such metals had no gap in HSE06 either.", "r²SCAN can give a metal moments that are too large, or that the real one lacks, and can choose the wrong order."], "values": {"formation_energy_eV_per_atom": -0.778, "energy_above_hull_meV_per_atom": 72, "cohesive_energy_eV_per_atom": 4.91, "band_gap_eV": 0.0, "states_at_fermi_level_per_eV_per_atom": 0.21, "unenhanced_sommerfeld_coefficient_mJ_per_K2_per_mol_of_atoms": 0.49, "density_g_per_cm3": 5.4, "volume_Å3_per_atom": 18.81, "magnetic_order": "ferromagnetic", "kind_of_order_is_decided_in_this_method": true, "net_moment_μB_per_formula_unit": 3.0, "formation_energy_with_spin_orbit_eV_per_atom": -0.776, "band_gap_with_spin_orbit_eV": 0.0, "states_at_fermi_level_with_spin_orbit_per_eV_per_atom": 0.21, "dimensions_of_bonding": 3, "is_polar": false, "nearest_neighbours_Å": {"Co–S": 2.21, "Ta–S": 2.42}, "neighbours": {"Co1": "4 S (2 at 2.21 and 2 at 2.22 Å) and 4 Ta at 3.13 Å [CoS₄ square, angles 86 to 94°]", "Co2": "5 S (4 at 2.24 and 1 at 2.31 Å) and 2 Ta at 2.85 Å [CoS₅ square pyramid]", "Ta": "6 S at 2.42 to 2.48 Å, 4 Co (2 at 2.85 and 2 at 3.13 Å) and 2 Ta at 3.28 Å [TaS₆ trigonal prism]", "S1": "2 Co at 2.22 and 2.31 Å and 2 Ta at 2.48 Å", "S2": "1 Co at 2.21 Å and 2 Ta at 2.45 Å", "S3 and S4": "2 Co at 2.24 Å and 1 Ta at 2.42 to 2.43 Å"}, "shortest_distances_of_other_pairs_Å": {"Co–Co": 3.28}, "lowest_mixture_of_other_formulas": [{"formula": "Co3S4", "space_group": "Fd-3m", "share_of_atoms": 0.359, "formation_energy_eV_per_atom": -0.541, "structure_is_from": "the Materials Project"}, {"formula": "CoTa4S8", "space_group": "P6_3/mmc", "share_of_atoms": 0.333, "formation_energy_eV_per_atom": -1.177, "structure_is_by_analogy": true}, {"formula": "CoTaS4", "space_group": "Pmn2_1", "share_of_atoms": 0.308, "formation_energy_eV_per_atom": -0.854, "structure_is_by_analogy": true}], "energy_above_that_mixture_meV_per_atom": 72}, "structure": {"cell": {"a": 10.379, "b": 14.386, "c": 3.276}, "sites": [["Co", "2a", 0, 0, 0], ["Co", "4g", 0.1436, 0.2667, 0], ["Ta", "4h", 0.1897, 0.8751, 0.5], ["S", "4g", 0.0147, 0.8461, 0], ["S", "4g", 0.2125, 1.0011, 0], ["S", "4h", 0.0769, 0.361, 0.5], ["S", "4h", 0.2314, 0.7099, 0.5]], "relaxed_in": "r²SCAN", "before_relaxation": {"source": "a guess, made by putting other elements into another crystal's structure, and relaxing or resizing it with learned potentials", "space_group": "Pbam", "cell": {"a": 10.324, "b": 14.311, "c": 3.302}, "sites": [["Co", "2a", 0, 0, 0], ["Co", "4g", 0.1493, 0.2619, 0], ["Ta", "4h", 0.1856, 0.8693, 0.5], ["S", "4g", 0.0077, 0.8446, 0], ["S", "4g", 0.2137, 0.9938, 0], ["S", "4h", 0.0813, 0.3557, 0.5], ["S", "4h", 0.2273, 0.704, 0.5]]}}, "notes_on_the_results": {"notes": ["Through its 4 S, Co1 shares edges with 4 Ta, and corners with 2 Co (Co–S–Co 131°). Through its 5 S, Co2 shares edges with 2 Co and 2 Ta, and corners with 1 Co (Co–S–Co 131°) and 2 Ta. Through its 6 S, Ta shares edges with 4 Co and 2 Ta, and corners with 2 Co.", "The formation energy is relative to ferromagnetic fcc Co (lower in r²SCAN than its usual form), bcc Ta and orthorhombic S₈."]}, "run_times": {"relaxation_and_ground_state": ["The learned potential PET-OMat, first guess at the structure, which DFT may not use (26 atoms): 11 s on 4 vCPUs (AMD EPYC).", "r²SCAN single point (26 atoms, 24 k-points, spin-polarised): 31 s on 4 vCPUs (AMD EPYC).", "r²SCAN single point, 19 runs: from 13 s (26 atoms, 96 k-points, light settings) to 85 s (52 atoms, 96 k-points, spin-polarised) on 16 vCPUs (AMD EPYC), summing to 13 min.", "r²SCAN relaxation, 2 runs (spin-polarised): 49 s (26 atoms, 84 k-points, 7 steps) and 1.8 min (52 atoms, 54 k-points, 6 steps) on 16 vCPUs (AMD EPYC).", "r²SCAN single point with band energies, 3 runs (26 atoms, 192 k-points, spin-polarised): from 44 s (bands at 7 k-points) to 85 s (bands at 126 k-points) on 16 vCPUs (AMD EPYC), summing to 3.0 min.", "r²SCAN single point with density of states (26 atoms, 40 k-points, 320-point k-mesh for the density of states, spin-polarised): 42 s on 16 vCPUs (AMD EPYC).", "r²SCAN+SOC single point with density of states (26 atoms, 40 k-points, 320-point k-mesh for the density of states): 1.9 min on 16 vCPUs (AMD EPYC).", "Together these used 5.6 vCPU-hours."]}}